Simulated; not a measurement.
{"formula": "LaRhO3", "space_group": "Pnma", "property": "point defect", "of": {"defect": "O vacancy", "site": ["O", "8d", 0.2004, 0.5493, 0.6951]}, "method": {"name": "DD-RSH-CAM supercell at one k-point, with the atoms held where r²SCAN left them after a search in PBEsol, and corrected for its size", "program": "VASP 6.6.1, with our DFT code for the band gap and the permittivities, and pydefect 0.10.1 for the correction", "known_error": "Seven anion vacancies' levels were 0.2 eV from measured ones on average."}, "notes": ["Charges from +2 to −2 were calculated, in a supercell of 80 atoms whose images lie 11.0 Å apart. There, at one mean-value k-point, away from Γ, VASP relaxed eleven defect structures with PBEsol, and then, with r²SCAN, the best at each charge that the defect held. A relaxation stops, often at its first step in the second functional, once it is predicted to gain under 4 meV more in the first or 8 meV in the second, and that gain is counted. One that runs out of steps may have up to 50 meV left. The size correction (after Kumagai and Oba) uses a static permittivity of 21 to 22 by axis. Of two sites it is on the one that is lowest at a charge of +2, by 0.30 eV in PBEsol. Its other charges were started only there, and on another site its levels may differ.", "VASP then ran DD-RSH-CAM on four of the defect's structures and on the perfect cell, with the atoms held. Those are the states that were stable in r²SCAN or might become so, and the hybrid hasn't tested any other charge. The valence-band top is the perfect cell's highest level, moved by r²SCAN's step from its k-point to the true top, and the gap of 2.6 eV is DD-RSH-CAM's by our DFT code. DD-RSH-CAM's share of exact exchange falls from 100% at short range to 10% at long range, which is the inverse of the crystal's electronic permittivity, and is half way between at 0.3 Å. Where a band edge is made of d levels whose shell isn't full, DD-RSH-CAM's gap can be far too wide: by 1 to 3 eV in the monoxides from MnO to NiO (Liu et al., 2020, J. Phys.: Condens. Matter 32, 015502). In our tests it is 0.7 eV too wide in TiO₂, whose shell is empty, and in LiCoO₂, whose cobalt has no moment, it is 6.5 eV where HSE06 gives 4.2.", "This method has missed carriers that trap themselves on low-spin Co in its oxides, so it may miss one on Rh here, and a level near a band edge may in truth be deeper.", "Each charge's spin was chosen at a k-point that splits degenerate levels, and in PBEsol unless another came close there, so a higher one may be the true one."], "caution": "Some of these results are doubtful; see the notes after them.", "values": {"host_band_gap_eV": 2.6, "stable_charges": [1, 0, -1], "transition_levels": [{"charges": "+1/0", "above_valence_band_eV": 0.47, "below_conduction_band_eV": 2.13}, {"charges": "0/-1", "above_valence_band_eV": 1.42, "below_conduction_band_eV": 1.18}]}, "structure": {"cell": {"a": 5.751, "b": 7.904, "c": 5.516}, "sites": [["La", "4c", 0.0616, 0.25, 0.4843], ["Rh", "4a", 0, 0, 0], ["O", "4c", 0.4759, 0.25, 0.5966], ["O", "8d", 0.2004, 0.5493, 0.6951]], "relaxed_in": "r²SCAN", "starting_structure": "a measured one from the Crystallography Open Database"}, "ground_state": {"method": "r²SCAN", "program": "our DFT code", "energy_above_hull_meV_per_atom": 0, "magnetic_order": "none"}, "notes_on_the_results": {"notes": ["As the Fermi level rises through the gap, the defect's charge goes from +1 to 0, then −1. (+1/0) lies 0.47 eV above the valence-band top and 2.13 eV below the conduction-band bottom. (0/−1) lies 1.42 eV above the valence-band top and 1.18 eV below the conduction-band bottom.", "Counting from the valence-band top, the study from r²SCAN's energies, in HSE06's gap of 2.1 eV, has (+1/0) at 0.56 eV; (0/−1) at 1.44 eV. That puts (+1/0) 1.57 eV and (0/−1) 0.69 eV below HSE06's conduction-band bottom. Not all of that study's levels are settled.", "At a charge of +1, with three unpaired electrons and 76% of the atoms' spin on two Rh, its 2 nearest Rh (at first 2.07 Å away) move about 0.2 Å inwards, and its nearest La (at first 2.40 Å away) moves by under 0.05 Å on average. At a charge of 0, its 2 nearest Rh (at first 2.07 Å away) move about 0.15 Å inwards, and its nearest La (at first 2.40 Å away) moves by under 0.05 Å on average. At a charge of −1, with one unpaired electron and 79% of the atoms' spin on two Rh, its 2 nearest Rh (at first 2.07 Å away) move about 0.25 Å inwards, and its nearest La (at first 2.40 Å away) moves about 0.05 Å inwards.", "At a charge of +1, DD-RSH-CAM leaves a force of 1.4 eV/Å, net of any in the perfect cell, on an atom, so that state might gain up to some tenths of an eV by relaxing.", "The remaining notes are on the crystal's structure and ground state.", "Learned potentials relaxed some other structures of this formula and put them higher, and DFT didn't calculate them, so one may still be lower.", "In our tests on compounds of Rh, Ir, Pd, Pt or Au with oxygen or a halogen, so narrow a gap in r²SCAN was typically 45 to 65% narrower than HSE06's, which may itself be too wide."]}, "run_times": {"this_property": ["Our DFT code, r²SCAN DFPT permittivity and Born charges with their ground state (20 atoms, 96 k-points, further k-points of its own for the field's response): 54 s on 16 vCPUs (AMD EPYC).", "Our DFT code, RPA@r²SCAN dielectric matrix at one q-point with its ground state (20 atoms, 2 k-points, 1,046 empty bands, 150 eV screening cutoff): 25 s on 16 vCPUs (AMD EPYC).", "Our DFT code, DD-RSH-CAM single point (20 atoms, 64 k-points): 80 s on 16 vCPUs (AMD EPYC).", "Our DFT code, DD-RSH-CAM's screened stand-in single point with band energies (20 atoms, 64 k-points, bands at 1 k-point): 1.8 min on 16 vCPUs (AMD EPYC).", "Our DFT code, r²SCAN single point (20 atoms, 36 k-points): 9 s on 4 vCPUs (AMD EPYC).", "Our DFT code, HSE06 single point with band energies (20 atoms, 64 k-points, bands at 1 k-point): 3.4 min on 16 vCPUs (AMD EPYC).", "Our DFT code, r²SCAN single point with band energies (20 atoms, 90 k-points, bands at 4 k-points): 16 s on 4 vCPUs (AMD EPYC).", "Our DFT code, r²SCAN DFPT Γ-point phonons, permittivity and Born charges with their ground state (20 atoms, 96 k-points, further k-points of its own for the field's response): 2.0 min on 16 vCPUs (AMD EPYC).", "pydefect, finite-size charge corrections, 15 runs: 2 to 3 s each on 4 vCPUs, summing to 36 s.", "Its runs, timed or not, include those on the perfect crystal, and the semilocal search for the defect's structures."]}}